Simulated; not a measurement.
{"formula": "EuNi9Ge4", "space_group": "I4/mcm", "property": "orbital make-up of the electronic states", "method": {"name": "r²SCAN, with Löwdin's projections of the states", "program": "our DFT code", "known_error": "In our tests on 61 crystals, our DFT code and VASP agreed within 0.05 eV on a centre and 1 point on a share nine times in ten, but another choice of orbitals often changes a share by 10 to 60% of itself, and typically moves a centre by 0.1 eV, or by 0.3 for an early metal's d and 0.7 for a metal's p."}, "notes": ["Our DFT code projects the states on free atoms' orbitals, made orthogonal by Löwdin's method, and our own script averages over energy, so counts and shares are approximate.", "A shell's centre is the mean energy of the middle 80% of its filled states, over all its element's atoms, and its marks are the means around their 10% and 90% points. Its count includes its share of the bonds, so a formally empty shell has one too.", "Energies are from the Fermi level, and states are counted down to −12 eV, or −17 for Eu 5d, Ge 4s and Ge 4p. A shell may have gaps between its marks, so its centre is a mean and needn't be a level. Weight in a distant band can pull a mark far out, and the centre too.", "Densities of states are of both spins, and are converged to about 5%, except beside narrow peaks and in dips. Those at the Fermi level are averaged over about 0.1 eV, so beside a steep edge they take in its tail.", "The rest of the states lies in shells that aren't named, such as most elements' outer s, or in no orbital, as between the atoms. Most metals' empty p shells aren't projected on, so their neighbours' counts and shares take in part of that weight.", "The d shell of Eu is wide enough to take in part of the neighbours' states, so its weight in the filled states and at the Fermi level can be too high.", "These states are calculated without spin–orbit coupling, which would split Eu 4f.", "The remaining notes are on the crystal's structure and ground state.", "r²SCAN puts Eu's filled 4f levels too high, which narrows the gap of a compound of divalent Eu or closes it, and its volume can be 5% too small. It also binds trivalent Eu too weakly, by about 0.6 eV for each Eu atom beyond its usual error, in our test against measurement.", "r²SCAN can choose the wrong magnetic order in a metal."], "values": {"filled_shells": {"Eu 5d": {"electrons_per_atom": 2.0, "centre_eV": -3.66, "lower_mark_eV": -9.9, "upper_mark_eV": -0.7}, "Eu 4f": {"electrons_per_atom": 6.8, "centre_eV": -0.35, "lower_mark_eV": -0.5, "upper_mark_eV": -0.2}, "Ni 3d": {"electrons_per_atom": 8.9, "centre_eV": -2.06, "lower_mark_eV": -3.9, "upper_mark_eV": -0.7}, "Ge 4s": {"electrons_per_atom": 1.4, "centre_eV": -9.73, "lower_mark_eV": -11.7, "upper_mark_eV": -4.5}, "Ge 4p": {"electrons_per_atom": 3.1, "centre_eV": -4.41, "lower_mark_eV": -7.1, "upper_mark_eV": -1.6}}, "states_at_the_fermi_level_per_eV_per_atom": 0.83, "mean_states_per_eV_per_atom_in_ranges_from_the_fermi_level": {"−1.5 to 0 eV": 1.76, "−0.3 to 0 eV": 1.12, "0 to 0.3 eV": 0.73, "0 to 1.5 eV": 0.45}, "shares_at_the_fermi_level_percent": {"Ni 3d": 65, "Ge 4p": 14, "Eu 4f": 8, "Eu 5d": 4, "Ge 4s": 2, "the rest": 7}, "states_at_the_fermi_level_per_eV_per_atom_of_its_element": {"Eu 5d": 0.49, "Eu 4f": 0.91, "Ni 3d": 0.83, "Ge 4s": 0.059, "Ge 4p": 0.42}}, "structure": {"cell": {"a": 7.891, "c": 11.669}, "sites": [["Eu", "4a", 0, 0, 0.25], ["Ni", "4d", 0, 0.5, 0], ["Ni", "16k", 0.0675, 0.2044, 0], ["Ni", "16l", 0.1233, 0.6233, 0.3192], ["Ge", "16l", 0.1741, 0.6741, 0.1221]], "relaxed_in": "r²SCAN", "starting_structure": "a calculated one from the Materials Project"}, "ground_state": {"method": "r²SCAN", "program": "our DFT code", "energy_above_hull_meV_per_atom": 7, "magnetic_order": "antiferromagnetic"}, "notes_on_the_results": {"notes": ["Within 1.5 eV of the Fermi level the density of states, per eV and atom and averaged over about 0.1 eV, is highest (2.88) at −0.35 eV. It stays above half of that from −0.53 to −0.23 eV. Within 1.5 eV of the Fermi level it is lowest (0.18) at +1.05 eV."]}, "run_times": {"this_property": ["Our DFT code, r²SCAN single point with density of states, 2 runs (56 atoms, 486-point k-mesh for the density of states, spin-polarised): 8.9 min (75 k-points) and 19 min (245 k-points) on 16 vCPUs."]}}